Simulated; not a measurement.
{"formula": "Hf2ZrS6", "space_group": "C2/m", "property": "refractive index and optical absorption", "method": {"name": "r²SCAN+rVV10 by independent particles, moved to HSE06's gap, without excitons, local fields, phonons or spin–orbit coupling", "program": "dft", "known_error": "In our tests on 54 crystals with direct gaps over 1.2 eV, it missed the refractive index measured below the gap by 3% on average, while Abbe numbers were about a quarter too high, and absorption near the edge was often only half the measured."}, "notes": ["Local fields would lower the index and the absorption most for light polarised perpendicular to its layers. In our tests on four layered semiconductors, that index less the one within the layers was 0.2 to 0.6 too high, so a large birefringence may be half the real one, and a small one many times too small or of the wrong sign.", "The onsets share the error of HSE06's gap. In our tests on 150 semiconductors to which it gave 1 to 4 eV, HSE06 missed the measured gap by 0.3 eV on average, and was up to about 1 eV too narrow in ionic ones.", "Coordinates of k are in the reciprocal axes of the conventional cell.", "The remaining notes are on the crystal's structure and ground state.", "The gap in r²SCAN+rVV10 is typically 20 to 30% too narrow, by our tests."], "caution": "Some of these results are doubtful; see the notes after them.", "values": {"refractive_index_at_long_wavelengths": 2.76, "electronic_permittivity": 7.62, "refractive_index_at_589_nm": 3.14, "refractive_index_at_589_nm_by_polarisation": {"at 35° from c": 2.72, "along b": 3.32, "at 49° from a": 3.33}, "birefringence_at_long_wavelengths": 0.409, "birefringence_at_589_nm": 0.604, "abbe_number": null, "onset_of_direct_absorption_at_1_per_μm_eV": 2.64, "onset_above_band_gap_eV": 0.95, "onset_of_direct_absorption_at_10_per_μm_eV": 2.8, "direct_absorption_at_589_nm_per_μm": 0.23, "efficiency_of_an_ideal_solar_cell_0.5_μm_thick_by_direct_absorption_percent": 10.3}, "structure": {"cell": {"a": 15.978, "b": 3.648, "c": 7.338, "beta": 103.73}, "sites": [["Hf", "4i", 0.3328, 0, 0.6663], ["Zr", "2a", 0, 0, 0], ["S", "4i", 0.1654, 0, 0.0913], ["S", "4i", 0.1691, 0, 0.5766], ["S", "4i", 0.4965, 0, 0.7533]], "relaxed_in": "r²SCAN+rVV10", "starting_structure": "a calculated one from the Alexandria database"}, "ground_state": {"method": "r²SCAN+rVV10", "program": "dft", "energy_above_hull_meV_per_atom": 8, "magnetic_order": "none"}, "notes_on_the_results": {"notes": ["Every transition is moved up by 0.52 eV, which makes the least direct gap 1.83 eV, as in HSE06. The band gap in HSE06 is 1.69 eV, and without phonons nothing is absorbed between the two.", "The transition across r²SCAN+rVV10's least direct gap, at a point near k = (0.32, 0.01, 0.09), is forbidden or nearly so: its Kane energy 2|p|²/m is under 0.01 eV. The first transition at that point whose mean Kane energy is 1 eV or more lies 1.13 eV higher.", "Direct absorption that is under 1 per μm, but can still matter in a thick piece, begins at the least direct gap of 1.83 eV.", "Some polarisation reaches 1 per μm at 2.42 eV, and at 2.70 eV all of them do, a spread of 0.28 eV. The first polarisation lies along b and the last at 30° from a, 90° apart.", "Up to 9 eV, the mean ε₂, smoothed, has peaks of 16 at 3.4 eV and 9.1 at 6.7 eV.", "Light of 589 nm lies above the direct gap, so the index there is the real part of a complex one, which we haven't tested and which can change fast with the wavelength. The mean index rises by 0.4809 from 656 to 486 nm, for an Abbe number of 4.4, which doesn't count, since the crystal absorbs at or near those wavelengths.", "Sunlight (AM1.5G) offers 22.8 mA/cm² above the band gap of 1.69 eV, of which a film 500 nm thick on a mirror, with no reflection at its front, absorbs 8.2 by direct transitions. With only the radiative loss of a perfect absorber with that gap, a film's efficiency would be 10.3%.", "The remaining notes are on the crystal's structure and ground state.", "Another structure of this formula, one from our own calculations in space group P-31m, lies 7 meV per atom below the crystal."]}, "run_times": {"this_property": ["HSE06 single point with band energies (9 atoms, 80 k-points, bands at 6 k-points): 25 s on 16 vCPUs (AMD EPYC).", "r²SCAN+rVV10 single point with independent-particle optics, 2 runs (9 atoms, 96 k-points): 26 s (1 k-point for the optics, 29 empty bands) and 5.7 min (55 empty bands) on 4 vCPUs (AMD EPYC).", "Together these used 31 vCPU-minutes."]}}